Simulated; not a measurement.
{"property": "formation energy and charge levels of a defect in a 2D semiconductor or insulator", "host": "monolayer HfS₂ (1T)", "formula": "HfS2", "defect": "the atoms of NH on a site of S", "symbol": "NH_S", "series": ["Groups on a site of S, in monolayer HfS₂, with what is put in changing", "Monolayers with NH on the site of an anion, with the host changing"], "method": "Plane-wave PAW DFT in our DFT code, on a free-standing monolayer that repeats only in its plane, with no symmetry and no vibrations. r²SCAN+rVV10 made 76 rough relaxations in a cell of 36 sites at one k-point, from different sites, remade bonds, random moves and net spins, and from the lowest neutral shapes among 120 relaxations in the learned potential PET-MAD and in another. r²SCAN+rVV10 relaxed the lowest few at each charge in the main cell of 108 sites at Γ, and HSE06, which has no dispersion here, relaxed the lowest few of those, and each charge's shape at the next. r²SCAN+rVV10 also tried HSE06's lowest. rev-vdW-DF2 relaxed only r²SCAN+rVV10's lowest, or failing that HSE06's. Each of these three functionals has its own lattice, which is held. Forces were brought under 0.025 eV/Å. The charges from −2 to +2 were tried. The screened hybrid is a single point on HSE06's structure. It is r²SCAN with a share of exact exchange that follows the sheet's calculated screening, from 10% at short range to 100% at long range. Spin–orbit coupling is only in the values that name it, which are single points with any moment along the normal. Each listed charge's lowest state in the main cell was tested by our DFT code's search for lower electronic states. A charged cell is corrected to a lone defect by our own form of the dielectric-slab correction (after Komsa and others, Phys. Rev. X 4, 031044), with r²SCAN+rVV10's static polarisabilities and the far atoms' potentials. The large cell has 192 sites.", "lab_check_and_known_error": "This kind missed its lab check for levels, sites and ionisation energies, and passed it for the type of doping. The levels were measured by tunnelling in Mo and W dichalcogenides on substrates, while these sheets are free, and are themselves uncertain by 0.1 to 0.35 eV. With spin–orbit shifts added, HSE06's one-electron levels missed 21 measured depths by 0.30 eV on average (14% of the gap, against a mark of 10%), mostly by being shallower, and ordered 87% of clearly different pairs rightly. Its charge transition levels missed 12 by 0.29 eV (15%), the screened hybrid's by 0.27 (14%), and both ordered only 55% rightly. HSE06 had the measured type of doping in 24 of 26 cases, and the site, shape or spin in 10 of 14, some of them measured on thicker crystals, and two hosts' ionisation energies missed by 3% on average. Before doubtful measurements were set aside those were 25 of 29, 10 of 15 and, for three hosts, 6%. No formation energy was checked against a measurement. In r²SCAN+rVV10, and mostly in Mo and W dichalcogenides, a cell about twice as large moved formation energies and levels by 0.02 eV on average (under 1% of the mean energy or gap), though a shallow carrier's can move by 0.2. In that functional VASP repeated 49 formation energies to 0.02 eV on average (0.7% of their mean size), and 99 levels to under 0.01 eV (0.3% of the gap). In 59 cases from across this kind, a search with three times the starts found an HSE06 state that was over 0.1 eV lower (4% of a typical gap) at 10 of 195 charges, by up to 0.85 eV, though at none in a Mo or W dichalcogenide.", "definitions": "A defect counts as named while its guests stay near their sites and no other atom leaves its own by most of a bond. Other defects of the same atoms, such as swaps, weren't searched in full. Charge transition levels are thermodynamic, between the lowest shapes and spins found at each charge, and include the weakly screened energy of charging a sheet in vacuum. Of the band gaps, only the screened hybrid's and G₀W₀'s have that energy too, so a level just beyond another method's edge (a negative depth) can be inside a free sheet's gap. The screened hybrid's depths can be a few tenths of an eV too large, as its gap is mostly wider than G₀W₀'s and lacks spin–orbit coupling. A substrate or a dielectric would narrow the gap, and make donors and acceptors shallower. A carrier spreads over the cell if its mean weight on the outer half of the atoms is over 60% of that on all. A charge that is only such a carrier isn't counted, and a method that doesn't hold a charge has no value for its levels. A defect that is positive at mid-gap acts as a donor, and one that is negative as an acceptor, while a neutral one may still be a deep trap. There two charges are given where a level lies within 0.1 eV, and a neutral defect's spread carrier counts as given up. The screening length is 2π times the in-plane polarisability. One-electron levels are Kohn–Sham eigenvalues above that method's valence band, aligned by the far atoms with no charge correction. They're among the ten bands on either side of the last filled one, less those that spread over the cell. Without spin or spin–orbit coupling each holds two electrons. HSE06's solid reservoirs have r²SCAN+rVV10's cells, which are scaled to its own minimum unless they hold layers, chains or molecules. In a limit that is rich in one of the host's elements, the monolayer sets the other's, and no further compound is considered. A method in which the monolayer is unstable against its elements has no such limits. Heights count from the bent sheet, and nearest atoms are in Å from the defect's middle, with z along the normal. Moments are Hirshfeld's. A small v is a vacancy.", "notes": ["In HSE06 the level to the charge +1 lies well inside the valence band, and isn't listed.", "At the charge -1, r²SCAN+rVV10 didn't hold a further electron at the defect.", "At the charge -2, r²SCAN+rVV10 didn't hold a further electron at the defect.", "In the screened hybrid the charge +2 isn't listed as stable, since it's the lowest only at Fermi levels where the perfect sheet itself traps carriers, or within 0.05 eV of those."], "host_values": {"lattice_constants_Å": {"HSE06": [3.649], "r²SCAN+rVV10": [3.633], "rev-vdW-DF2": [3.629]}, "bonds_in_HSE06_Å": {"Hf–S": [2.55]}, "band_gap_eV": {"HSE06": 2.18, "screened hybrid": 3.05, "r²SCAN+rVV10": 1.63, "rev-vdW-DF2": 1.22, "r²SCAN+rVV10 with spin–orbit coupling": 1.56, "G₀W₀ from r²SCAN, on HSE06's structure": 3.04}, "valence_band_from_the_vacuum_eV": {"HSE06": -7.06, "screened hybrid": -7.5, "r²SCAN+rVV10": -6.71, "rev-vdW-DF2": -6.52, "r²SCAN+rVV10 with spin–orbit coupling": -6.64}, "static_screening_length_in_r²SCAN+rVV10_Å": 101.8, "carriers_trapped_by_the_perfect_sheet": {"about": "In the same cells and methods, the sheet with no defect was searched for a pair of holes or of electrons that traps itself, from joined atoms and broken bonds, and in HSE06 for a single carrier, from a few distortions. A positive depth means that they are lower trapped than in the band, and a negative one that the state is metastable. No barrier to trapping was calculated, and none of this was checked against a measurement.", "states": [{"carriers": "two holes", "structure_in_HSE06": "Of the host's atoms, these have drawn together: S–S from 3.65 to 2.09 Å. Of the host's atoms, these have drawn apart: Hf–S from 2.55 to 3.66 Å (×2). The sheet bends by 0.2 Å across the cell.", "transition": "(+2/0)", "above_the_valence_band_eV": {"HSE06": -0.27, "screened hybrid": 0.06, "r²SCAN+rVV10": -0.7}}]}, "formation_energy_eV_per_formula_unit": {"HSE06": -5.32, "r²SCAN+rVV10": -5.21, "rev-vdW-DF2": -4.72}}, "formation_energy_when_neutral_eV": {"from N₂ gas, H₂ gas and α-S": {"HSE06": 0.19, "r²SCAN+rVV10": 0.01, "rev-vdW-DF2": 0.04, "r²SCAN+rVV10 in the large cell": 0.01}, "on the two limits": "They are lower bounds, since a guest's own compounds with the host's elements may form first, which can raise them by several eV.", "Hf-rich, with N from N₂ gas and H from H₂ gas": {"HSE06": -2.47, "r²SCAN+rVV10": -2.6, "rev-vdW-DF2": -2.31}, "S-rich, with N from N₂ gas and H from H₂ gas": {"HSE06": 0.19, "r²SCAN+rVV10": 0.01, "rev-vdW-DF2": 0.04}}, "charge_with_the_Fermi_level_at_mid_gap": {"HSE06": "0", "screened hybrid": "0", "r²SCAN+rVV10": "0", "rev-vdW-DF2": "0"}, "charges_stable_within_the_gap": {"HSE06": [0], "screened hybrid": [0]}, "charge_transition_levels": [{"transition": "(+2/0)", "from_the_vacuum_eV": {"HSE06": -7.37, "screened hybrid": -7.47, "r²SCAN+rVV10": -7.44, "rev-vdW-DF2": -7.34, "r²SCAN+rVV10 with spin–orbit coupling": -7.44, "r²SCAN+rVV10 in the large cell": -7.48}, "above_the_valence_band_eV": {"HSE06": -0.31, "screened hybrid": 0.03, "r²SCAN+rVV10": -0.73, "rev-vdW-DF2": -0.82, "r²SCAN+rVV10 with spin–orbit coupling": -0.8, "r²SCAN+rVV10 in the large cell": -0.77}, "below_the_conduction_band_eV": {"HSE06": 2.49, "screened hybrid": 3.03, "r²SCAN+rVV10": 2.36, "rev-vdW-DF2": 2.04, "r²SCAN+rVV10 with spin–orbit coupling": 2.36, "r²SCAN+rVV10 in the large cell": 2.39}, "notes_on_the_results": {"caution": ["In HSE06 and the screened hybrid the perfect sheet's own level for trapped holes is deeper than this one or within 0.2 eV of it, so in this step the defect holds them little better, if at all."]}}], "agreement_of_the_methods": "HSE06, r²SCAN+rVV10 and rev-vdW-DF2 agree on the sign of the formation energy from the elements, and span 0.18 eV, or 95% of the largest. HSE06, screened hybrid, r²SCAN+rVV10 and rev-vdW-DF2 agree on its charge at mid-gap. From the vacuum, the 4 functionals' (+2/0) levels span 0.13 eV, or 6% of HSE06's gap.", "states": [{"charge": 2, "method": "HSE06", "net_spin_μB": 0, "structure": "One N lies 0.52 Å inwards and 0.09 Å sideways from a site of S, with 1 H at 1.02 Å and 3 Hf at 2.21 Å. One H lies 0.50 Å outwards and 0.21 Å sideways from a site of S, with 1 N at 1.02 Å. Of the host's atoms, these have drawn together: S–S from 3.65 to 2.10 Å. Of the host's atoms, these have drawn apart: Hf–S from 2.55 to 3.73 Å and Hf–S from 2.55 to 3.74 Å. The sheet bends by 0.2 Å across the cell.", "Bader_charges_e": ["N -1.63", "H +0.40"], "one_electron_levels_in_the_gap_eV": {"HSE06": [], "r²SCAN+rVV10 with spin–orbit coupling": []}, "charge_correction_eV": 1.91, "nearest_atoms": ["N 0.05 0.03 0.96", "H -0.05 -0.03 1.98", "Hf 1.87 1.08 0.32", "Hf -0.01 -1.96 0.01", "Hf -1.70 0.97 0.01", "S 1.39 -0.40 -1.74", "S 0.34 1.41 -1.74", "S -1.85 -1.07 -1.49", "S -1.72 -3.06 1.43", "S -3.51 0.04 1.44", "S 1.89 -2.96 1.33", "S -1.62 3.12 1.33", "S 3.71 -0.01 1.54", "S 1.85 3.22 1.55"]}, {"charge": 0, "method": "HSE06", "net_spin_μB": 0, "structure": "One N lies 0.59 Å inwards from a site of S, with 1 H at 1.02 Å and 3 Hf at 2.19 Å. One H lies 0.43 Å outwards from a site of S, with 1 N at 1.02 Å.", "Bader_charges_e": ["N -1.63", "H +0.41"], "one_electron_levels_in_the_gap_eV": {"HSE06": [], "r²SCAN+rVV10 with spin–orbit coupling": []}, "nearest_atoms": ["N 0.00 0.00 0.74", "H 0.00 0.00 1.76", "Hf 0.00 -2.01 -0.12", "Hf -1.75 1.00 -0.12", "Hf 1.74 1.00 -0.13", "S 0.00 2.15 -1.60", "S -1.86 -1.08 -1.59", "S 1.86 -1.08 -1.60", "S 1.78 -3.10 1.34", "S 3.57 0.00 1.34", "S -1.79 3.09 1.35", "S 1.79 3.09 1.35", "S -1.79 -3.10 1.35", "S -3.58 0.00 1.35"], "next_states_found": [{"higher_by_eV": {"HSE06": 4.16}, "net_spin_μB": 2, "structure": "One N lies 0.54 Å inwards and 0.08 Å sideways from a site of S, with 1 H at 1.02 Å and 3 Hf at 2.21 Å. One H lies 0.48 Å outwards and 0.20 Å sideways from a site of S, with 1 N at 1.02 Å. Of the host's atoms, these have drawn together: S–S from 3.65 to 2.10 Å. Of the host's atoms, these have drawn apart: Hf–S from 2.55 to 3.75 Å (×2)."}]}], "lowest_neutral_shapes_of_the_search": [{"method": "r²SCAN+rVV10, roughly, in the small cell", "above_the_lowest_eV": 0.0, "net_spin_μB": 0, "structure": "One N lies 0.58 Å inwards from a site of S, with 1 H at 1.02 Å and 3 Hf at 2.19 Å. One H lies 0.45 Å outwards from a site of S, with 1 N at 1.02 Å."}, {"method": "r²SCAN+rVV10, roughly, in the small cell", "above_the_lowest_eV": 1.1, "net_spin_μB": 0, "structure": "One N lies 0.70 Å inwards from a site of S, with 3 Hf at 2.02 and 2.05 (×2) Å. One H lies 1.29 Å beyond the sheet's outer plane of atoms, in line with a site of S along the normal, with 1 S at 1.34 Å. Of the host's atoms, these have drawn together: Hf–Hf from 3.63 to 3.26 Å."}, {"method": "r²SCAN+rVV10, roughly, in the small cell", "above_the_lowest_eV": 1.61, "net_spin_μB": 0, "structure": "One N lies 0.84 Å inwards from a site of S, with 1 H at 1.06 Å and 3 Hf at 2.17 Å. One H lies 1.90 Å inwards from a site of S, with 1 N at 1.06 Å and 3 Hf at 2.14 Å."}], "run_times": ["r²SCAN+rVV10 single point in our DFT code (36 atoms): 14 s on 4 vCPUs (AMD EPYC).", "r²SCAN+rVV10 rough relaxations of the search, up to eight in turn, in our DFT code, 14 runs (37 atoms): 90 to 913 s each on 4 vCPUs (AMD EPYC, Intel Xeon).", "relaxations with a learned potential, and not DFT (37 atoms): 3 s on one shared H100.", "relaxations with the learned potential PET-MAD, and not DFT (37 atoms): 97 s on 16 vCPUs (AMD EPYC).", "r²SCAN+rVV10 single point in our DFT code, 4 runs (108 to 109 atoms): 45 to 62 s each on 16 vCPUs (AMD EPYC).", "r²SCAN+rVV10 relaxation in our DFT code, 7 runs (109 atoms): 129 to 491 s each on 16 vCPUs (AMD EPYC, Intel Xeon).", "HSE06 single point in our DFT code (108 atoms): 14 s on one H200.", "HSE06 relaxation in our DFT code, 4 runs (109 atoms): 308 to 2,730 s each on 16 vCPUs (AMD EPYC, Intel Xeon).", "HSE06 relaxation in our DFT code (109 atoms): 17 s on one H200.", "HSE06 search for a lower electronic state in our DFT code, in which at least one calculation stopped for want of memory (109 atoms): 2,638 s on 16 vCPUs (Intel Xeon).", "HSE06 search for a lower electronic state in our DFT code (109 atoms): 1,825 s on 60 vCPUs (Intel Xeon).", "r²SCAN+rVV10 search for a lower electronic state in our DFT code, 2 runs (109 atoms): 278 to 483 s each on 16 vCPUs (AMD EPYC, Intel Xeon).", "screened hybrid single point in our DFT code (108 atoms): 819 s on 16 vCPUs (AMD EPYC).", "screened hybrid single point with a search for a lower electronic state in our DFT code (109 atoms): 3,032 s on 32 vCPUs (Intel Xeon).", "rev-vdW-DF2 single point in our DFT code (108 atoms): 36 s on 16 vCPUs (AMD EPYC).", "rev-vdW-DF2 relaxation with a search for a lower electronic state in our DFT code, 2 runs (109 atoms): 133 to 177 s each on 16 vCPUs (AMD EPYC, Intel Xeon).", "r²SCAN+rVV10 spin–orbit single point in our DFT code (108 atoms): 107 s on 32 vCPUs (AMD EPYC).", "r²SCAN+rVV10 spin–orbit single point with a search for a lower electronic state in our DFT code, 2 runs (109 atoms): 289 to 432 s each on 32 vCPUs (AMD EPYC).", "r²SCAN+rVV10 single point in our DFT code (192 atoms): 12 s on one H200.", "r²SCAN+rVV10 relaxation in our DFT code, 2 runs (193 atoms): 140 to 255 s each on 32 vCPUs (AMD EPYC).", "HSE06 search for a lower electronic state in our DFT code (109 atoms): 57 s on one H200.", "screened hybrid single point with a search for a lower electronic state in our DFT code (109 atoms): 2,236 s on 16 vCPUs (AMD EPYC)."]}